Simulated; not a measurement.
{"formula": "Mg2Zn2Ga7", "space_group": "C2/m", "property": "optical response and colour of a metal", "method": {"name": "r²SCAN", "program": "dft", "known_error": "In our tests on 21 metals, its reflectance near 633 nm missed the measured one by 4 percentage points in the median, but by 19 to 28 in copper, TiN and AuAl₂, and in an earlier test by 38 in VN."}, "notes": ["The spectrum is that of independent particles, without local fields or spin–orbit coupling. The free electrons' damping isn't calculated, but taken as 0.1 eV. The transitions between bands are smeared by 0.1 eV, and their lifetimes, which would smooth peaks and dips, are left out.", "A reflectance is a flat surface's at normal incidence, and the colour is that of its mirror reflection in daylight. They and ε are means over polarisations. The film is free-standing and has that mean ε, and the sunlight is AM1.5G. The sphere is far smaller than the wavelength, and a value for a range is a mean over photon energy.", "The lowest plasmon is taken as the first energy at which ε₁ rises through zero with an ε₂ under 2, or under 5 if that zero is sharp. The strongest peak of energy loss can lie far higher. Over 8 eV ε₁ often grazes zero, so the plasmon can be many eV wide, and another zero could have counted. Its energy hasn't been tested against measurement."], "structure": {"cell": {"a": 8.151, "b": 6.477, "c": 8.414, "beta": 115.98}, "sites": [["Mg", "4i", 0.1507, 0, 0.8666], ["Zn", "4g", 0, 0.2997, 0], ["Ga", "2c", 0, 0, 0.5], ["Ga", "4i", 0.4324, 0, 0.2361], ["Ga", "8j", 0.2102, 0.2122, 0.3354]], "relaxed_in": "r²SCAN", "starting_structure": "a calculated one from the Alexandria database"}, "values": {"unscreened_plasma_energy_of_free_electrons_eV": 6.52, "least_unscreened_plasma_energy_over_polarisations_eV": 5.44, "polarisation_of_plasmon_and_onset": "in the direction in which the crystal conducts best", "lowest_plasmon_eV": 13.32, "interband_onset_eV": null, "reflectance_percent": {"450 nm": 82, "550 nm": 82, "633 nm": 82, "650 nm": 82}, "permittivity_at_633_nm": {"ε1": -37, "ε2": 32}, "interband_ε2": {"0.5 eV": 170, "0.75 eV": 121, "1 eV": 87, "1.25 eV": 70, "1.5 eV": 55, "2 eV": 30, "3 eV": 11, "5 eV": 2.3}, "plasmonic_quality_−ε1/ε2_at_633_nm": 1.2, "colour_CIELAB": {"L*": 93, "a*": 0, "b*": 0, "C*": 0}, "sunlight_absorbed_by_an_opaque_piece_percent": 18, "daylight_through_a_10_nm_film_percent": 10, "width_of_hyperbolic_range_eV": 0.0, "absorption_of_a_small_sphere_in_water_um2_per_um3": {"400 to 700 nm": 5.5, "700 to 1350 nm": 1.6}, "mean_interband_ε2_from_800_to_2500_nm": 96}, "ground_state": {"method": "r²SCAN", "program": "dft", "energy_above_hull_meV_per_atom": 115, "magnetic_order": "none"}, "notes_on_the_results": {"notes": ["The free electrons' plasma energy is 6.52 eV (7.0 along b, 7.0 at 14° from a and 5.4 at 40° from c). The plasmon is given for light polarised in the direction in which the crystal conducts best. With the transitions between bands, the lowest plasmon lies at 13.32 eV, where that polarisation's ε₁ rises through zero and ε₂, with the free electrons' part, is 0.19.", "For light polarised in the direction in which the crystal conducts best, the ε₂ of the transitions between bands is already over 1 at 0.3 eV, the lowest energy that is looked at, so no onset is given. A clear window, in which it stays under 1 just above the plasmon, is looked for only where the plasmon lies under 5 eV.", "At 633 nm, depending on the polarisation, the reflectance runs from 78 to 85%, a contrast of 7 points.", "The absorption of a small sphere of it in water has no strong, clear peak between 0.5 and 5 eV, but rises to 57 μm² per μm³ by 5 eV. The sphere's plasmon needs ε₁ near −3.5 and a small ε₂."]}, "run_times": {"this_property": ["r²SCAN single point with independent-particle optics (11 atoms, 297 k-points, 129 bands, k·p interpolation between the k-points): 95 s on 16 vCPUs (AMD EPYC)."]}}